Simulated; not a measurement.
{"series": "Ions by the loss of Et from SiEtX, in the gas", "what_changes": "the ligand X", "about": "These values are gathered from the members' own records, and the series may have further members that aren't given here. A pair of members is compared in the methods that have both. The methods disagree on it if two put it in opposite orders, each by more than any stated margin, and it's otherwise too close to tell if one is within that margin. Signs are counted likewise. A percentage is null where the mean size is within the margin. Agreement between methods doesn't show that they're right.", "quantities": [{"quantity": "the threshold at 0 K of dissociative attachment, with the electron on what is lost, in eV", "methods_and_checks": ["A threshold is the least energy that an electron has to bring for the parts at rest, with no barrier or resonance calculated, and a negative one means that the step gives out energy. Single points in PySCF, in a triple-zeta basis with diffuse functions (quadruple zeta for CCSD(T)), on ωB97X-D3(BJ) structures, with a shared spin–orbit shift and, unless the value is vertical, zero-point energy. A member may never have been made. Each ion has the lowest form that any start reached. Other isomers weren't searched for, and may lie lower. Thresholds of attachment aren't checked against measurements."], "members": [{"member": "e⁻ + SiHEt → SiH + C2H5⁻ (X = H)", "ωB97M-V": 3.25, "PBE0-D3(BJ)": 3.27, "r²SCAN-D4": 3.17, "B2GP-PLYP-D3(BJ)": 3.17, "CCSD(T)": 3.14}, {"member": "e⁻ + SiMeEt → SiMe + C2H5⁻ (X = Me)", "ωB97M-V": 3.29, "PBE0-D3(BJ)": 3.25, "r²SCAN-D4": 3.15, "B2GP-PLYP-D3(BJ)": 3.25, "CCSD(T)": 3.21}, {"member": "e⁻ + SiEt2 → SiEt + C2H5⁻ (X = Et)", "ωB97M-V": 3.28, "PBE0-D3(BJ)": 3.24, "r²SCAN-D4": 3.14, "B2GP-PLYP-D3(BJ)": 3.23, "CCSD(T)": 3.21}, {"member": "e⁻ + SiEtF → SiF + C2H5⁻ (X = F)", "ωB97M-V": 3.32, "PBE0-D3(BJ)": 3.3, "r²SCAN-D4": 3.21, "B2GP-PLYP-D3(BJ)": 3.28, "CCSD(T)": 3.25}, {"member": "e⁻ + SiEtCl → SiCl + C2H5⁻ (X = Cl)", "ωB97M-V": 3.26, "PBE0-D3(BJ)": 3.23, "r²SCAN-D4": 3.12, "B2GP-PLYP-D3(BJ)": 3.22, "CCSD(T)": 3.18}, {"member": "e⁻ + SiEt(NMe2) → Si(NMe2) + C2H5⁻ (X = NMe2, dimethylamido)", "ωB97M-V": 3.18, "PBE0-D3(BJ)": 3.14, "r²SCAN-D4": 3.02, "B2GP-PLYP-D3(BJ)": 3.13, "CCSD(T)": 3.11}, {"member": "e⁻ + SiEt(OMe) → Si(OMe) + C2H5⁻ (X = OMe, methoxo)", "ωB97M-V": 3.25, "PBE0-D3(BJ)": 3.22, "r²SCAN-D4": 3.13, "B2GP-PLYP-D3(BJ)": 3.21, "CCSD(T)": 3.19}], "agreement": {"margin": 0.05, "all methods": {"on_each_member's_sign": {"agree": 7, "disagree": 0}, "on_each_pair's_order": {"agree": 7, "disagree": 0, "too_close_to_tell": 14}}, "PBE0-D3(BJ) against ωB97M-V": {"on_each_member's_sign": {"agree": 7, "disagree": 0}, "on_each_pair's_order": {"agree": 8, "disagree": 0, "too_close_to_tell": 13}, "mean_difference": -0.0257, "mean_absolute_difference_as_percent_of_the_mean_size": 1.0, "mean_absolute_difference_in_changes_between_members_as_percent_of_their_mean_size": 43.4}, "r²SCAN-D4 against ωB97M-V": {"on_each_member's_sign": {"agree": 7, "disagree": 0}, "on_each_pair's_order": {"agree": 8, "disagree": 0, "too_close_to_tell": 13}, "mean_difference": -0.127, "mean_absolute_difference_as_percent_of_the_mean_size": 3.9, "mean_absolute_difference_in_changes_between_members_as_percent_of_their_mean_size": 60.4}, "B2GP-PLYP-D3(BJ) against ωB97M-V": {"on_each_member's_sign": {"agree": 7, "disagree": 0}, "on_each_pair's_order": {"agree": 8, "disagree": 0, "too_close_to_tell": 13}, "mean_difference": -0.0486, "mean_absolute_difference_as_percent_of_the_mean_size": 1.5, "mean_absolute_difference_in_changes_between_members_as_percent_of_their_mean_size": 28.3}, "CCSD(T) against ωB97M-V": {"on_each_member's_sign": {"agree": 7, "disagree": 0}, "on_each_pair's_order": {"agree": 8, "disagree": 0, "too_close_to_tell": 13}, "mean_difference": -0.0771, "mean_absolute_difference_as_percent_of_the_mean_size": 2.4, "mean_absolute_difference_in_changes_between_members_as_percent_of_their_mean_size": 34.0}}}, {"quantity": "the threshold at 0 K of dissociative ionisation, in eV", "methods_and_checks": ["A threshold is the least energy that an electron has to bring for the parts at rest, with no barrier or resonance calculated, and a negative one means that the step gives out energy. Single points in PySCF, in a triple-zeta basis with diffuse functions (quadruple zeta for CCSD(T)), on ωB97X-D3(BJ) structures, with a shared spin–orbit shift and, unless the value is vertical, zero-point energy. A member may never have been made. Each ion has the lowest form that any start reached. Other isomers weren't searched for, and may lie lower. The check that follows covers only the members that are marked as within it. On 16 measured thresholds of dissociative ionisation (of halomethanes, three hydrides and three carbonyls), ωB97M-V is off by a mean of 0.25 eV (2.1%), which passes the limit of 3% that was set beforehand, as do its trends."], "members": [{"member": "e⁻ + SiHEt → SiH⁺ + C2H5 + 2 e⁻ (X = H)", "ωB97M-V": 10.73, "PBE0-D3(BJ)": 10.96, "r²SCAN-D4": 10.94, "B2GP-PLYP-D3(BJ)": 10.69, "CCSD(T)": 10.83}, {"member": "e⁻ + SiMeEt → SiMe⁺ + C2H5 + 2 e⁻ (X = Me)", "ωB97M-V": 9.83, "PBE0-D3(BJ)": 9.96, "r²SCAN-D4": 9.88, "B2GP-PLYP-D3(BJ)": 9.86, "CCSD(T)": 10.0}, {"member": "e⁻ + SiEt2 → SiEt⁺ + C2H5 + 2 e⁻ (X = Et)", "ωB97M-V": 9.6, "PBE0-D3(BJ)": 9.66, "r²SCAN-D4": 9.56, "B2GP-PLYP-D3(BJ)": 9.66, "CCSD(T)": 9.81}, {"member": "e⁻ + SiEtF → SiF⁺ + C2H5 + 2 e⁻ (X = F)", "ωB97M-V": 10.24, "PBE0-D3(BJ)": 10.43, "r²SCAN-D4": 10.33, "B2GP-PLYP-D3(BJ)": 10.28, "CCSD(T)": 10.38}, {"member": "e⁻ + SiEtCl → SiCl⁺ + C2H5 + 2 e⁻ (X = Cl)", "ωB97M-V": 10.13, "PBE0-D3(BJ)": 10.29, "r²SCAN-D4": 10.16, "B2GP-PLYP-D3(BJ)": 10.16, "CCSD(T)": 10.26}, {"member": "e⁻ + SiEt(NMe2) → Si(NMe2)⁺ + C2H5 + 2 e⁻ (X = NMe2, dimethylamido)", "ωB97M-V": 9.17, "PBE0-D3(BJ)": 9.28, "r²SCAN-D4": 9.17, "B2GP-PLYP-D3(BJ)": 9.14, "CCSD(T)": 9.29}, {"member": "e⁻ + SiEt(OMe) → Si(OMe)⁺ + C2H5 + 2 e⁻ (X = OMe, methoxo)", "ωB97M-V": 9.03, "PBE0-D3(BJ)": 9.19, "r²SCAN-D4": 9.07, "B2GP-PLYP-D3(BJ)": 9.02, "CCSD(T)": 9.17}], "agreement": {"margin": 0.05, "all methods": {"on_each_member's_sign": {"agree": 7, "disagree": 0}, "on_each_pair's_order": {"agree": 21, "disagree": 0}}, "PBE0-D3(BJ) against ωB97M-V": {"on_each_member's_sign": {"agree": 7, "disagree": 0}, "on_each_pair's_order": {"agree": 21, "disagree": 0}, "mean_difference": 0.149, "mean_absolute_difference_as_percent_of_the_mean_size": 1.5, "mean_absolute_difference_in_changes_between_members_as_percent_of_their_mean_size": 9.0}, "r²SCAN-D4 against ωB97M-V": {"on_each_member's_sign": {"agree": 7, "disagree": 0}, "on_each_pair's_order": {"agree": 21, "disagree": 0}, "mean_difference": 0.0543, "mean_absolute_difference_as_percent_of_the_mean_size": 0.7, "mean_absolute_difference_in_changes_between_members_as_percent_of_their_mean_size": 12.2}, "B2GP-PLYP-D3(BJ) against ωB97M-V": {"on_each_member's_sign": {"agree": 7, "disagree": 0}, "on_each_pair's_order": {"agree": 21, "disagree": 0}, "mean_difference": 0.0114, "mean_absolute_difference_as_percent_of_the_mean_size": 0.3, "mean_absolute_difference_in_changes_between_members_as_percent_of_their_mean_size": 6.2}, "CCSD(T) against ωB97M-V": {"on_each_member's_sign": {"agree": 7, "disagree": 0}, "on_each_pair's_order": {"agree": 21, "disagree": 0}, "mean_difference": 0.144, "mean_absolute_difference_as_percent_of_the_mean_size": 1.5, "mean_absolute_difference_in_changes_between_members_as_percent_of_their_mean_size": 5.7}}}, {"quantity": "the threshold at 0 K of dissociative attachment, with the electron on what remains, in eV", "methods_and_checks": ["A threshold is the least energy that an electron has to bring for the parts at rest, with no barrier or resonance calculated, and a negative one means that the step gives out energy. Single points in PySCF, in a triple-zeta basis with diffuse functions (quadruple zeta for CCSD(T)), on ωB97X-D3(BJ) structures, with a shared spin–orbit shift and, unless the value is vertical, zero-point energy. A member may never have been made. Each ion has the lowest form that any start reached. Other isomers weren't searched for, and may lie lower. Thresholds of attachment aren't checked against measurements."], "members": [{"member": "e⁻ + SiHEt → SiH⁻ + C2H5 (X = H)", "ωB97M-V": 1.87, "PBE0-D3(BJ)": 1.53, "r²SCAN-D4": 1.27, "B2GP-PLYP-D3(BJ)": 1.68, "CCSD(T)": 1.67}, {"member": "e⁻ + SiMeEt → SiMe⁻ + C2H5 (X = Me)", "ωB97M-V": 2.34, "PBE0-D3(BJ)": 1.96, "r²SCAN-D4": 1.71, "B2GP-PLYP-D3(BJ)": 2.16, "CCSD(T)": 2.15}, {"member": "e⁻ + SiEt2 → SiEt⁻ + C2H5 (X = Et)", "ωB97M-V": 2.27, "PBE0-D3(BJ)": 1.89, "r²SCAN-D4": 1.63, "B2GP-PLYP-D3(BJ)": 2.08, "CCSD(T)": 2.08}, {"member": "e⁻ + SiEtF → SiF⁻ + C2H5 (X = F)", "ωB97M-V": 2.34, "PBE0-D3(BJ)": 1.96, "r²SCAN-D4": 1.74, "B2GP-PLYP-D3(BJ)": 2.18, "CCSD(T)": 2.2}, {"member": "e⁻ + SiEtCl → SiCl⁻ + C2H5 (X = Cl)", "ωB97M-V": 1.9, "PBE0-D3(BJ)": 1.54, "r²SCAN-D4": 1.32, "B2GP-PLYP-D3(BJ)": 1.72, "CCSD(T)": 1.73}, {"member": "e⁻ + SiEt(NMe2) → Si(NMe2)⁻ + C2H5 (X = NMe2, dimethylamido)", "note": "The singlet of Si(NMe2)⁻ lies too close to its triplet to be sure of its spin.", "ωB97M-V": 2.88, "PBE0-D3(BJ)": 2.51, "r²SCAN-D4": 2.29, "B2GP-PLYP-D3(BJ)": 2.72, "CCSD(T)": 2.75}, {"member": "e⁻ + SiEt(OMe) → Si(OMe)⁻ + C2H5 (X = OMe, methoxo)", "ωB97M-V": 2.65, "PBE0-D3(BJ)": 2.27, "r²SCAN-D4": 2.05, "B2GP-PLYP-D3(BJ)": 2.48, "CCSD(T)": 2.5}], "agreement": {"margin": 0.05, "all methods": {"on_each_member's_sign": {"agree": 7, "disagree": 0}, "on_each_pair's_order": {"agree": 19, "disagree": 0, "too_close_to_tell": 2}}, "PBE0-D3(BJ) against ωB97M-V": {"on_each_member's_sign": {"agree": 7, "disagree": 0}, "on_each_pair's_order": {"agree": 19, "disagree": 0, "too_close_to_tell": 2}, "mean_difference": -0.37, "mean_absolute_difference_as_percent_of_the_mean_size": 15.9, "mean_absolute_difference_in_changes_between_members_as_percent_of_their_mean_size": 3.7}, "r²SCAN-D4 against ωB97M-V": {"on_each_member's_sign": {"agree": 7, "disagree": 0}, "on_each_pair's_order": {"agree": 19, "disagree": 0, "too_close_to_tell": 2}, "mean_difference": -0.606, "mean_absolute_difference_as_percent_of_the_mean_size": 26.1, "mean_absolute_difference_in_changes_between_members_as_percent_of_their_mean_size": 5.7}, "B2GP-PLYP-D3(BJ) against ωB97M-V": {"on_each_member's_sign": {"agree": 7, "disagree": 0}, "on_each_pair's_order": {"agree": 19, "disagree": 0, "too_close_to_tell": 2}, "mean_difference": -0.176, "mean_absolute_difference_as_percent_of_the_mean_size": 7.6, "mean_absolute_difference_in_changes_between_members_as_percent_of_their_mean_size": 3.5}, "CCSD(T) against ωB97M-V": {"on_each_member's_sign": {"agree": 7, "disagree": 0}, "on_each_pair's_order": {"agree": 19, "disagree": 0, "too_close_to_tell": 2}, "mean_difference": -0.167, "mean_absolute_difference_as_percent_of_the_mean_size": 7.2, "mean_absolute_difference_in_changes_between_members_as_percent_of_their_mean_size": 7.6}}}]}